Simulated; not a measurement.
{"formula": "NaBrO3", "space_group": "P2_13", "property": "the elastic constants, and the bulk, shear and Young's moduli", "method": {"name": "small strains, starting from the crystal as relaxed in r²SCAN+rVV10", "program": "our DFT code", "run_in": "r²SCAN+rVV10", "as_run": ["Our DFT code strained the relaxed crystal, in r²SCAN+rVV10."], "in_general": "The cell is strained slightly along each independent direction, its atoms are relaxed, and the elastic constants are read from the stresses, in the ground state's own method and magnetic order. The moduli are Hill's means for a dense polycrystal at 0 K. They say how a perfect crystal gives at first, and nothing of when it yields or breaks. Our DFT code, VASP or ABINIT gives the forces and stresses, and our own scripts fit the constants to them. Outside our DFT code they also relax the atoms, and they correct VASP's stress for its cutoff."}, "notes": ["Our DFT code strained the relaxed crystal, in r²SCAN+rVV10."], "values": {"bulk_modulus_in_GPa": 37, "shear_modulus_in_GPa": 20, "Young's_modulus_in_GPa": 52}, "structure": {"cell": {"a": 6.609}, "sites": [["Na", "4a", 0.0776, 0.0776, 0.0776], ["Br", "4a", 0.4026, 0.4026, 0.4026], ["O", "12b", 0.0057, 0.2164, 0.4007]], "relaxed_in": "r²SCAN+rVV10", "starting_structure": "a measured one from the Crystallography Open Database"}, "notes_on_the_results": {"notes": ["Elastic constants in GPa (atoms relaxed under strains of about 1%): C₁₁ = 70.7, C₁₂ = 20.1, C₄₄ = 17.6.", "A polycrystal, by Hill's mean: bulk modulus 37.0 GPa, shear modulus 20.4 GPa, Young's modulus 51.6 GPa, Poisson's ratio 0.27."]}, "run_times": {"this_calculation": ["Our DFT code, r²SCAN+rVV10 relaxation in a fixed cell for the elastic constants, 3 runs (20 atoms, 54 k-points): from 10 s (3 steps) to 69 s (7 steps) on 16 vCPUs (AMD EPYC), summing to 2.4 min."]}}